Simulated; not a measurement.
{"material": "amorphous La₅₀Hf₄₀Pb₁₀ oxide", "nominal_atomic_percent": {"Hf": 15.09, "La": 18.87, "O": 62.26, "Pb": 3.77}, "how_its_cells_were_made": "The learned potential PET-MAD-S 1.6 cooled 6 melts of about 99 atoms (starting temperature 4300 to 4500 K) at 94 to 99 K/ps, with its pressure corrected to DFT's, to 45% of their starting temperature, and then to 300 K in a few ps. VASP, in r²SCAN+rVV10 without spin, then relaxed each glass's atoms and volume at 0 K. Springs kept the hot anions from pairing. So fast a quench leaves more disorder than a real glass has, and the composition may really crystallise or unmix.", "cell": "Number 5 of 6. One cell's values scatter about the glass's.", "atoms_in_the_cell": {"Hf": 15, "La": 18, "O": 61, "Pb": 4}, "structure": {"method": "A learned potential's quench, last relaxed in r²SCAN+rVV10 by our DFT code.", "cubic_cell_side_angstrom": 11.346, "positions_angstrom": {"Hf": [[3.62, 11.04, 2.57], [11.09, 2.92, 3.81], [9.81, 5.88, 2.15], [7.56, 10.93, 8.74], [10.17, 5.72, 5.32], [5.02, 5.81, 9.24], [9.23, 1.13, 1.65], [11.35, 11.12, 4.39], [5.86, 1.63, 1.41], [0.19, 4.74, 8.76], [3.35, 3.64, 10.75], [5.27, 8.38, 3.16], [7.73, 3.22, 3.76], [6.67, 6.12, 4.94], [9.25, 8.98, 3.09]], "La": [[9.3, 2.43, 6.98], [6.67, 5.81, 1.1], [3.93, 3.95, 3.41], [5.17, 8.49, 7.34], [2.82, 5.79, 6.26], [1.29, 7.92, 4.15], [5.79, 3.13, 6.99], [1.59, 8.35, 8.42], [2.29, 6.33, 1.18], [2.19, 2.25, 6.32], [7.27, 9.82, 0.54], [6.89, 11.11, 4.8], [8.22, 6.1, 8.2], [8.18, 3.14, 10.3], [3.87, 0.68, 9.29], [0.01, 0.67, 9.39], [10.24, 7.98, 10.83], [4.24, 8.95, 10.94]], "O": [[6.24, 4.17, 4.82], [9.55, 0.06, 7.85], [7.21, 9.26, 3.19], [11.07, 4.99, 3.51], [5.48, 6.32, 3.19], [7.47, 1.27, 2.94], [3.81, 3.81, 5.76], [1.69, 3.06, 4.07], [10.14, 4.94, 7.21], [2.93, 8.27, 6.04], [8.53, 9.51, 9.9], [9.48, 3.68, 4.97], [8.4, 6.56, 5.92], [7.47, 1.97, 5.48], [9.1, 5.15, 0.44], [10.97, 1.08, 2.83], [11.18, 1.59, 5.45], [3.47, 9.68, 8.73], [0.16, 9.7, 9.68], [2.85, 4.03, 1.32], [11.26, 9.55, 3.09], [4.23, 5.69, 11.09], [5.8, 8.03, 1.17], [2.64, 6.09, 3.66], [9.33, 10.39, 4.74], [3.39, 6.75, 8.37], [5.9, 10.64, 9.86], [2.07, 8.14, 10.92], [2.93, 10.95, 0.59], [9.24, 10.45, 1.61], [0.05, 6.88, 1.35], [4.74, 10.26, 4.12], [10.23, 1.56, 0.0], [10.45, 3.13, 9.18], [3.37, 8.79, 2.35], [2.01, 11.12, 3.88], [5.82, 7.69, 9.41], [7.82, 3.97, 7.98], [6.34, 3.53, 2.08], [1.78, 0.72, 8.05], [7.58, 1.19, 0.33], [8.77, 7.68, 1.5], [9.38, 3.07, 2.43], [5.41, 10.93, 1.47], [1.99, 2.14, 10.5], [6.82, 5.19, 10.1], [4.33, 1.57, 2.83], [8.09, 5.44, 3.37], [5.88, 5.95, 7.08], [1.43, 4.78, 10.44], [6.99, 10.12, 7.04], [4.3, 3.9, 8.92], [1.49, 4.18, 7.43], [7.44, 1.56, 8.68], [10.05, 7.33, 3.93], [10.86, 6.67, 9.11], [0.53, 6.61, 5.94], [4.43, 1.28, 7.17], [4.82, 2.28, 11.17], [0.55, 9.89, 5.97], [5.81, 7.94, 5.13]], "Pb": [[9.82, 9.43, 6.85], [2.97, 10.5, 5.97], [1.05, 9.92, 0.72], [0.56, 3.18, 0.59]]}}, "density": {"method": "The volume that VASP's r²SCAN+rVV10 gave after the learned potential's quench.", "known_error": "It was 4% from the measured density (root mean square) in 45 oxide glasses and dense films.", "g_per_cm3": 7.94}, "thermal_conductivity": {"method": "Calculated by the harmonic theory of Allen and Feldman, in r²SCAN+rVV10 without spin, by our plane-wave PAW DFT code. That relaxed the cell's atoms again at its volume, to 0.003 eV/Å, and found its force constants by perturbation theory, at 500 eV and Γ. They were interpolated to 4×4×4 wavevectors, with the long-ranged forces of the Born charges. A mode's diffusivity sums its couplings to the others by the heat flux, and we gave that sum's delta function a Gaussian's standard deviation of 0.91 meV, which is four spacings of the lower half of the modes. The modes have Bose–Einstein statistics, and the structure is frozen at every temperature. Anharmonicity, the long free paths of sound waves, any electrons' heat and a film's interfaces are left out.", "known_error": "It usually reads low, and it failed its check on films. For about 55 bulk oxide glasses at room temperature, it gave a median 0.8 of the measured value, and 0.65 to 1.1 for eight in ten. About a quarter of those were measured as diffusivities, which we multiplied by our own heat capacities. For 19 oxide and nitride films the median was 0.8 too, but that range was 0.5 to 1.6, and it predicted the changes between one laboratory's films no better than assuming none. In–Zn and In–Ga–Zn oxides read 0.45 to 0.75, and no oxide of Hf or Zr could be checked. Other temperatures are nearly unchecked, and the cold values can be much lower still, as Si₃N₄'s was at 100 K.", "at_300_k_w_per_m_k": 0.731, "along_x_y_and_z_at_300_k_w_per_m_k": [0.741, 0.746, 0.706], "by_temperature_w_per_m_k": {"100 K": 0.4, "150 K": 0.532, "200 K": 0.625, "250 K": 0.688, "300 K": 0.731, "400 K": 0.782, "500 K": 0.809, "600 K": 0.825}}, "dielectric_response": {"method": "Perturbation theory in r²SCAN+rVV10 by our DFT code, on a shifted 2×2×2 mesh, with the ions' part from the harmonic modes at Γ. One soft mode can dominate that part in a cell.", "known_error": "These weren't themselves checked against measurements. In 356 oxide cells both constants were a median 2% above those of a method in VASP, whose static constant erred by about 25% against measured oxides. That one was 1.6 to 1.8 times too high for five of nine films with much La or Zr, and only 0.4 to 0.6 of the four highest measured constants, those of Nb₂O₅, SrTa₂O₆, LaLuO₃ and a bismuth borate.", "electronic_dielectric_constant": 4.56, "static_dielectric_constant": 26.7, "mean_born_charges_e": {"Hf": 4.86, "La": 4.23, "O": -2.63, "Pb": 2.91}}, "run_times": ["r²SCAN+rVV10 relaxation, perturbation theory with a field and Allen–Feldman sums in our DFT code (98 atoms): 980 s on 16 vCPUs (AMD EPYC)."]}